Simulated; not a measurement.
{"formula": "NaGa(SeO4)2", "space_group": "C2/m", "property": "Bader charges", "method": {"name": "r²SCAN, with Bader's analysis of the density", "program": "our DFT code", "known_error": "In our tests on over 100 crystals, our DFT code's and VASP's mean charges of an element differed by 0.01 e in the median, and by about 0.3 e at most, in perchlorates, where our DFT code's match a calculation with all the electrons."}, "notes": ["Sites are numbered by element in the order of the structure's list, and are given only where an element's atoms differ by 0.05 e or more.", "A Bader charge is not an oxidation state: in a salt it's usually smaller, and in an alloy it also counts how the atoms share the space.", "Our own script averages the atoms' charges, and gives any maximum of the density on a bond between two like atoms of a non-metal or metalloid to those atoms.", "The remaining notes are on the crystal's structure and ground state.", "The gap in r²SCAN is typically 20 to 30% too narrow, by our tests."], "structure": {"cell": {"a": 8.119, "b": 5.392, "c": 7.122, "beta": 92.36}, "sites": [["Na", "2a", 0, 0, 0], ["Ga", "2c", 0, 0, 0.5], ["Se", "4i", 0.3645, 0, 0.7206], ["O", "4i", 0.2369, 0, 0.5341], ["O", "4i", 0.2852, 0, 0.9232], ["O", "8j", 0.0153, 0.2508, 0.296]], "relaxed_in": "r²SCAN", "starting_structure": "a calculated one, made by putting other elements into a structure from the Materials Project or the Crystallography Open Database and relaxing it with the learned potential PET-OMat"}, "values": {"mean_charges_e": {"Na": 0.91, "Ga": 2.11, "Se": 3.01, "O": -1.13}, "charges_of_unlike_sites_e": {"O1": -1.13, "O2": -1.07, "O3": -1.16}, "mean_basin_volumes_Å3": {"Na": 9.0, "Ga": 6.8, "Se": 8.2, "O": 15.3}}, "ground_state": {"method": "r²SCAN", "program": "our DFT code", "energy_above_hull_meV_per_atom": 0, "magnetic_order": "none"}, "run_times": {"this_property": ["Our DFT code, r²SCAN single point with Bader charges (12 atoms, 240 k-points): 22 s on 4 vCPUs (Intel Xeon)."]}}